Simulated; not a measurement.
{"subject": "A step of wet etching: the Si–N bond of Si(NH₂)₂(OH)–NHSiH₃, attacked in water by F⁻, with 6 further water molecules", "context": "The cluster is a free molecule that stands for one site of silicon nitride, with no lattice to hold it. The etchant is met in ammonium fluoride and buffered HF. Clusters and etchants are crossed systematically, so this needn't be a workable etch, and one step's rate isn't a film's etch rate.", "cluster_smiles": "N[Si:1](N)(O)[NH:2][SiH3]", "etchant_smiles": "[F-:3]", "numbered_atoms": "1 is the centre, 2 leaves it, and 3 or an atom like it attacks. Protons on N, O, S and halogens are free to move, so the names are of the starting forms.", "total_charge": -1, "method": {"search": "A learned potential (OrbMol-v2), with a correction for the solvent that we fitted to DFT, searched at random for the complexes, intermediates and saddles, with protons passing directly or by way of the other molecules. It kept only paths on which the named etchant breaks the named bond, though a water may bind the centre too, and which leave the cluster's other bonds whole. So an attack by another of the molecules, on another bond or on a capping group may be faster. Most of that search ran on a quicker network that we taught to copy the potential, which then refined the lowest. All structures are closed shells, so no path by way of radicals, or of the solid's own electrons and holes, was searched.", "structures_and_vibrations": "B3LYP-D4 in PySCF, in a C-PCM continuum of water with SMD's radii (but at least 2 Å for metals), then converged the lowest candidates, followed each saddle downhill to both its ends by relaxations in short steps, and gave the vibrations, by differences of its forces. Its basis is def2-SVP on H to F, and def2-TZVP on heavier atoms without the main groups' f functions, with diffuse functions on N, chalcogens and halogens. Every structure, vibration and energy here is from DFT or beyond. ", "energies": "Final energies are single points by PySCF, in the def2-TZVPD basis with density fitting, in SMD's continuum of water at 25 °C, with SMD18's radii for Br and I and at least 2 Å for each metal. Elements past Kr have def2's scalar-relativistic core potentials, and there is no other relativity, no spin–orbit coupling and no counterpoise correction. The second continuum is C-PCM, with 1.2 times the van der Waals radii (1.32 Å for H, and at least 2.4 Å for metals) and no surface tensions. The values in a vacuum are on the same structures. There most ions with two or more negative charges don't bind their last electrons, which only the basis holds in. CCSD(T) is a composite estimate of its basis limit in a vacuum, with ωB97M-V's solvation energy added: Hartree–Fock in quadruple zeta, MP2's correlation extrapolated from triple and quadruple zeta (both by PySCF), and Psi4's DLPNO-CCSD(T) less its local MP2 in triple zeta, with its normal cut-offs, but for a tight one on pairs and looser ones on triples. The bases are jun-cc-pV(n+d)Z for H, B to F and Al to Cl, cc-pwCVnZ for the d block, and aug-cc-pwCVnZ less its highest diffuse shell for the heavier p block, with core potentials from Cu on. The d block's outer cores and the heavier p block's d shells are correlated, and other cores are frozen. On 14 small reactions of ours, the local approximation was 0.014 eV (0.6% of their mean size) from canonical CCSD(T) on average, and at most 0.04 eV (3%), and bound every complex a little too weakly.", "charges_and_bond_orders": "Charges, Wiberg's bond orders (both in intrinsic atomic orbitals) and frontier levels are ωB97M-V's in SMD. Atoms are numbered by their lines in that point's own structure, and angles are in degrees.", "free_energies": "A free energy adds to each method's energy the zero-point and thermal terms of a rigid rotor and harmonic oscillator, with Grimme's free-rotor entropy for soft modes, at 1 mol/L. Each state is the lowest arrangement that was found for it, with no symmetry number or entropy of conformers, so values are for one bond. Changes of conformer and of hydrogen bonds, the moves of protons away from an intermediate's centre or within the reactants' and products' complexes, and a metal's uptake of water are all taken to be fast.", "barriers_and_rates": "The barrier is the largest rise in free energy along the path, from the separate reactants, their complex, or any intermediate that is reached before that rise's top. B3LYP-D4, with estimated thermal terms, judges which minima off the path are so reached. But where such a minimum seemed deep enough to raise the barrier, and its way in lay within about 30 kJ/mol of that top, ωB97M-V at 25 °C settles it for all methods. Every method's barrier is along the path that is lowest by ωB97M-V, which needn't be its own lowest. Rates are Eyring's, with no tunnelling or recrossing. The continuum is that of pure water at 25 °C at every temperature, which is a rough stand-in for a hot or concentrated bath, and its own entropy is counted in the energy. Bringing molecules together costs a gas's entropy here, so a barrier from the separate reactants probably grows too fast with temperature, by roughly 15 kJ/mol in 100 K, and these rates give no reliable activation energy."}, "known_errors": "These calculations missed their check against measurements, in every method. On 31 measured rates of molecules in water, ωB97M-V's barriers are 13 kJ/mol (17%) off on average, which is over a hundredfold in rate. It orders 49 of 53 clearly different pairs of molecules' rates rightly, but its differences are about as far off as the measured ones are large. Against 19 etch rates of Si, Ge and their compounds, each taken as one site's barrier, it's 27 kJ/mol (30%) off, and orders only 16 of 21 clear pairs rightly, so it doesn't predict selectivities. Its 22 activation energies are 30 kJ/mol (51%) too low on average. No molecule tested an oxidation, fluoride's attack on Si, or any bond of Si or Ge but Si–O, and nothing tested HfO₂, ZrO₂, a low-k film or any III–V compound but AlN. For Si–N bonds, ωB97M-V's barriers are 38 kJ/mol (40%) too low on average against six etch rates of silicon nitride, and they wrongly make it faster than silica in dilute HF. In our own tests, three new searches in place of the one, with an earlier and less thorough way of following them up, moved 102 barriers by 4 kJ/mol (6%) on average, 13 of them by over 10, and by at most 26. Converging and vibrating the structures again in a triple-zeta basis on every atom moved 21 smaller cases' barriers by 1.2 kJ/mol (1.4%) on average, and by at most 4. The forces leave out the grid's response. Adding it, on a finer grid, moved 34 structures' free energies by 0.3 kJ/mol on average (0.4% of a typical barrier), and by at most 3.", "separate_reactants": {"about": "The zero of every level is the cluster alone at 1 mol/L, and the etchant together with its waters at 1 mol/L, each in the continuum. The etchant's waters are arranged as in a further search, for forms with fewer hydrogen bonds, whose softer vibrations lower the free energy. ", "cluster": {"centre": "Si2", "centre's_charge": 1.8, "centre's_neighbours": [{"atoms": "Si2–N5", "group": "NH(Si), which leaves", "length_ang": 1.723, "bond_order": 0.75, "charge": -1.21, "hydrogen_bonds_accepted": 0}, {"atoms": "Si2–N1", "group": "NH₂", "length_ang": 1.705, "bond_order": 0.84, "charge": -1.05, "hydrogen_bonds_accepted": 0, "angle_from_the_leaving_atom": 107}, {"atoms": "Si2–N3", "group": "NH₂", "length_ang": 1.713, "bond_order": 0.81, "charge": -1.06, "hydrogen_bonds_accepted": 0, "angle_from_the_leaving_atom": 121}, {"atoms": "Si2–O4", "group": "OH", "length_ang": 1.667, "bond_order": 0.7, "charge": -0.92, "hydrogen_bonds_accepted": 0, "angle_from_the_leaving_atom": 100}], "highest_filled_eV": -9.376, "lowest_empty_eV": 0.776}, "etchant_with_its_waters": {"molecules": "F⁻ + 6 H₂O", "highest_filled_eV": -11.14, "imaginary_modes_counted_as_real_per_cm": ["4i"]}}, "mechanism": "associative: the centre takes a new group, and the bond breaks afterwards", "lowest_path_found": [{"point": "the reactants' complex", "molecules": "Si₂H₉N₃O + F⁻ + 6 H₂O", "free_energy_at_25_C_kJ_per_mol": {"ωB97M-V": 31.1, "PBE0-D3(BJ)": 19.4, "r²SCAN-D4": 18.9, "LC-ωPBE-D3(BJ)": 31.6, "ωB97M-V in C-PCM": 31.2}, "energy_without_thermal_terms_by_ωB97M-V_kJ_per_mol": -62.2, "centre": "Si2", "centre's_charge": 1.79, "centre's_neighbours": [{"atoms": "Si2–N5", "group": "NH(Si), which leaves", "length_ang": 1.729, "bond_order": 0.76, "charge": -1.18, "hydrogen_bonds_accepted": 1}, {"atoms": "Si2–N1", "group": "NH₂", "length_ang": 1.73, "bond_order": 0.77, "charge": -1.01, "hydrogen_bonds_accepted": 1, "angle_from_the_leaving_atom": 106}, {"atoms": "Si2–N3", "group": "NH₂", "length_ang": 1.727, "bond_order": 0.78, "charge": -1.03, "hydrogen_bonds_accepted": 1, "angle_from_the_leaving_atom": 105}, {"atoms": "Si2–O4", "group": "OH", "length_ang": 1.641, "bond_order": 0.76, "charge": -0.9, "hydrogen_bonds_accepted": 1, "angle_from_the_leaving_atom": 116}]}, {"point": "saddle 1", "what": "Between the two ends of its descents, Si2–F7 forms.", "unstable_mode_per_cm": "112i", "that_mode_mostly_changes": ["Si2–F7"], "free_energy_at_25_C_kJ_per_mol": {"ωB97M-V": 45.7, "PBE0-D3(BJ)": 44.3, "r²SCAN-D4": 38.4, "LC-ωPBE-D3(BJ)": 50.2, "ωB97M-V in C-PCM": 47.6}, "energy_without_thermal_terms_by_ωB97M-V_kJ_per_mol": -33.7, "centre": "Si2", "centre's_charge": 1.77, "centre's_neighbours": [{"atoms": "Si2–N5", "group": "NH(Si), which leaves", "length_ang": 1.733, "bond_order": 0.75, "charge": -1.18, "hydrogen_bonds_accepted": 0}, {"atoms": "Si2–N1", "group": "NH₂", "length_ang": 1.76, "bond_order": 0.72, "charge": -0.99, "hydrogen_bonds_accepted": 1, "angle_from_the_leaving_atom": 120}, {"atoms": "Si2–N3", "group": "NH₂", "length_ang": 1.751, "bond_order": 0.74, "charge": -1.0, "hydrogen_bonds_accepted": 1, "angle_from_the_leaving_atom": 120}, {"atoms": "Si2–O4", "group": "OH", "length_ang": 1.697, "bond_order": 0.66, "charge": -0.95, "hydrogen_bonds_accepted": 0, "angle_from_the_leaving_atom": 95}, {"atoms": "Si2–F7", "group": "F", "length_ang": 2.153, "bond_order": 0.22, "charge": -0.62, "hydrogen_bonds_accepted": 3, "angle_from_the_leaving_atom": 83}]}, {"point": "intermediate 1", "what": "an adduct", "molecules": "Si₂H₉N₃OF⁻ + 6 H₂O", "free_energy_at_25_C_kJ_per_mol": {"ωB97M-V": 40.4, "PBE0-D3(BJ)": 35.3, "r²SCAN-D4": 30.7, "LC-ωPBE-D3(BJ)": 41.9, "ωB97M-V in C-PCM": 36.9}, "energy_without_thermal_terms_by_ωB97M-V_kJ_per_mol": -52.2, "centre": "Si2", "centre's_charge": 1.77, "centre's_neighbours": [{"atoms": "Si2–N5", "group": "NH(Si), which leaves", "length_ang": 1.766, "bond_order": 0.7, "charge": -1.16, "hydrogen_bonds_accepted": 1}, {"atoms": "Si2–N1", "group": "NH₂", "length_ang": 1.762, "bond_order": 0.72, "charge": -0.99, "hydrogen_bonds_accepted": 1, "angle_from_the_leaving_atom": 122}, {"atoms": "Si2–N3", "group": "NH₂", "length_ang": 1.767, "bond_order": 0.71, "charge": -0.99, "hydrogen_bonds_accepted": 1, "angle_from_the_leaving_atom": 118}, {"atoms": "Si2–O4", "group": "OH", "length_ang": 1.785, "bond_order": 0.53, "charge": -0.88, "hydrogen_bonds_accepted": 2, "angle_from_the_leaving_atom": 93}, {"atoms": "Si2–F7", "group": "F", "length_ang": 1.777, "bond_order": 0.42, "charge": -0.66, "hydrogen_bonds_accepted": 0, "angle_from_the_leaving_atom": 87}]}, {"point": "saddle 2", "what": "Between the two ends of its descents, H26 moves from O10 to N5.", "unstable_mode_per_cm": "1023i", "that_mode_mostly_changes": ["O10–H26", "N5–H26"], "free_energy_at_25_C_kJ_per_mol": {"ωB97M-V": 70.7, "PBE0-D3(BJ)": 60.1, "r²SCAN-D4": 53.2, "LC-ωPBE-D3(BJ)": 68.6, "ωB97M-V in C-PCM": 65.5}, "energy_without_thermal_terms_by_ωB97M-V_kJ_per_mol": -8.0, "centre": "Si2", "centre's_charge": 1.79, "centre's_neighbours": [{"atoms": "Si2–N5", "group": "NH₂(Si), which leaves", "length_ang": 1.912, "bond_order": 0.49, "charge": -1.05, "hydrogen_bonds_accepted": 0}, {"atoms": "Si2–N1", "group": "NH₂", "length_ang": 1.732, "bond_order": 0.79, "charge": -1.04, "hydrogen_bonds_accepted": 0, "angle_from_the_leaving_atom": 91}, {"atoms": "Si2–N3", "group": "NH₂", "length_ang": 1.763, "bond_order": 0.71, "charge": -1.0, "hydrogen_bonds_accepted": 1, "angle_from_the_leaving_atom": 91}, {"atoms": "Si2–O4", "group": "OH", "length_ang": 1.707, "bond_order": 0.65, "charge": -0.89, "hydrogen_bonds_accepted": 1, "angle_from_the_leaving_atom": 89}, {"atoms": "Si2–F7", "group": "F", "length_ang": 1.752, "bond_order": 0.46, "charge": -0.67, "hydrogen_bonds_accepted": 0, "angle_from_the_leaving_atom": 177}], "other_changing_bonds": [{"atoms": "N5–H26", "length_ang": 1.273, "bond_order": 0.45}, {"atoms": "O10–H26", "length_ang": 1.245, "bond_order": 0.4}], "other_imaginary_modes_counted_as_real_per_cm": ["53i"]}, {"point": "intermediate 2", "what": "an adduct", "molecules": "Si₂H₁₀N₃OF + OH⁻ + 5 H₂O", "free_energy_at_25_C_kJ_per_mol": {"ωB97M-V": 68.3, "PBE0-D3(BJ)": 59.7, "r²SCAN-D4": 52.2, "LC-ωPBE-D3(BJ)": 68.9, "ωB97M-V in C-PCM": 68.8}, "energy_without_thermal_terms_by_ωB97M-V_kJ_per_mol": -26.6, "centre": "Si2", "centre's_charge": 1.8, "centre's_neighbours": [{"atoms": "Si2–N5", "group": "NH₂(Si), which leaves", "length_ang": 2.092, "bond_order": 0.35, "charge": -0.94, "hydrogen_bonds_accepted": 0}, {"atoms": "Si2–N1", "group": "NH₂", "length_ang": 1.751, "bond_order": 0.74, "charge": -1.0, "hydrogen_bonds_accepted": 1, "angle_from_the_leaving_atom": 88}, {"atoms": "Si2–N3", "group": "NH₂", "length_ang": 1.748, "bond_order": 0.75, "charge": -1.01, "hydrogen_bonds_accepted": 1, "angle_from_the_leaving_atom": 88}, {"atoms": "Si2–O4", "group": "OH", "length_ang": 1.655, "bond_order": 0.73, "charge": -0.93, "hydrogen_bonds_accepted": 1, "angle_from_the_leaving_atom": 84}, {"atoms": "Si2–F7", "group": "F", "length_ang": 1.702, "bond_order": 0.51, "charge": -0.65, "hydrogen_bonds_accepted": 0, "angle_from_the_leaving_atom": 180}]}, {"point": "saddle 3", "what": "Between the two ends of its descents, Si2–N5 breaks and H18 moves from O4 to O9.", "unstable_mode_per_cm": "712i", "that_mode_mostly_changes": ["O9–H18", "O4–H18"], "free_energy_at_25_C_kJ_per_mol": {"ωB97M-V": 59.3, "PBE0-D3(BJ)": 50.6, "r²SCAN-D4": 41.6, "LC-ωPBE-D3(BJ)": 60.0, "ωB97M-V in C-PCM": 54.3}, "energy_without_thermal_terms_by_ωB97M-V_kJ_per_mol": -13.3, "note": "By ωB97M-V, with the thermal terms, it lies under a neighbouring minimum, and so is no barrier from that side.", "centre": "Si2", "centre's_charge": 1.79, "centre's_neighbours": [{"atoms": "Si2–N5", "group": "NH₂(Si), which leaves", "length_ang": 2.166, "bond_order": 0.31, "charge": -0.95, "hydrogen_bonds_accepted": 0}, {"atoms": "Si2–N1", "group": "NH₂", "length_ang": 1.73, "bond_order": 0.79, "charge": -1.04, "hydrogen_bonds_accepted": 0, "angle_from_the_leaving_atom": 86}, {"atoms": "Si2–N3", "group": "NH₂", "length_ang": 1.757, "bond_order": 0.73, "charge": -1.0, "hydrogen_bonds_accepted": 1, "angle_from_the_leaving_atom": 86}, {"atoms": "Si2–O4", "group": "OH", "length_ang": 1.642, "bond_order": 0.77, "charge": -0.95, "hydrogen_bonds_accepted": 2, "angle_from_the_leaving_atom": 89}, {"atoms": "Si2–F7", "group": "F", "length_ang": 1.712, "bond_order": 0.49, "charge": -0.66, "hydrogen_bonds_accepted": 0, "angle_from_the_leaving_atom": 176}], "other_changing_bonds": [{"atoms": "O4–H18", "length_ang": 1.173, "bond_order": 0.46}, {"atoms": "O9–H18", "length_ang": 1.249, "bond_order": 0.4}], "other_imaginary_modes_counted_as_real_per_cm": ["40i", "30i"]}, {"point": "the products' complex", "molecules": "SiH₆N₂O₂F⁻ + SiH₅N + 5 H₂O", "free_energy_at_25_C_kJ_per_mol": {"ωB97M-V": 0.7, "PBE0-D3(BJ)": -6.0, "r²SCAN-D4": -14.4, "LC-ωPBE-D3(BJ)": 1.6, "ωB97M-V in C-PCM": -0.3}, "energy_without_thermal_terms_by_ωB97M-V_kJ_per_mol": -79.4, "centre": "Si2", "centre's_charge": 1.82, "centre's_neighbours": [{"atoms": "Si2–N5", "group": "NH₂(Si), which leaves", "length_ang": 5.238, "bond_order": 0, "charge": -1.02, "hydrogen_bonds_accepted": 1}, {"atoms": "Si2–N1", "group": "NH₂", "length_ang": 1.759, "bond_order": 0.71, "charge": -1.01, "hydrogen_bonds_accepted": 1}, {"atoms": "Si2–N3", "group": "NH₃", "length_ang": 2.027, "bond_order": 0.38, "charge": -0.77, "hydrogen_bonds_accepted": 0}, {"atoms": "Si2–O4", "group": "O", "length_ang": 1.619, "bond_order": 0.84, "charge": -1.03, "hydrogen_bonds_accepted": 3}, {"atoms": "Si2–F7", "group": "F", "length_ang": 1.739, "bond_order": 0.48, "charge": -0.66, "hydrogen_bonds_accepted": 0}, {"atoms": "Si2–O10", "group": "OH", "length_ang": 1.694, "bond_order": 0.68, "charge": -0.93, "hydrogen_bonds_accepted": 0}]}], "barrier": {"at_25_C_kJ_per_mol": {"ωB97M-V": 70.7, "PBE0-D3(BJ)": 60.1, "r²SCAN-D4": 53.2, "LC-ωPBE-D3(BJ)": 68.9, "ωB97M-V in C-PCM": 68.8}, "range_over_the_methods_kJ_per_mol": 17.5, "that_range_as_percent_of_ωB97M-V's_barrier": 25, "by_ωB97M-V_it_runs": "from the separate reactants to saddle 2", "its_parts_by_ωB97M-V_kJ_per_mol": {"energy_in_a_vacuum": -75.6, "the_continuum": 67.6, "zero_point_energy": 9.9, "thermal_enthalpy": -9.5, "minus_T_times_entropy": 78.3}, "the_same_rise_by_the_structures'_B3LYP-D4_kJ_per_mol": 77.9}, "rates": [{"celsius": 25, "barrier_by_ωB97M-V_kJ_per_mol": 70.7, "log10_of_the_rate_per_second_with_1_mol_per_L_of_etchant": {"ωB97M-V": 0.4, "PBE0-D3(BJ)": 2.3, "r²SCAN-D4": 3.5, "LC-ωPBE-D3(BJ)": 0.7, "ωB97M-V in C-PCM": 0.7}, "log10_of_the_dilute_rate_constant_from_the_separate_reactants_by_ωB97M-V_L_per_mol_s": 0.4}, {"celsius": 80, "barrier_by_ωB97M-V_kJ_per_mol": 84.8, "log10_of_the_rate_per_second_with_1_mol_per_L_of_etchant": {"ωB97M-V": 0.3, "PBE0-D3(BJ)": 1.9, "r²SCAN-D4": 2.9, "LC-ωPBE-D3(BJ)": 0.5, "ωB97M-V in C-PCM": 0.5}}], "other_minima": [{"point": "intermediate 3", "what": "an adduct", "molecules": "Si₂H₉N₃OF⁻ + 6 H₂O", "free_energy_at_25_C_kJ_per_mol": {"ωB97M-V": 27.1, "PBE0-D3(BJ)": 18.7, "r²SCAN-D4": 9.9, "LC-ωPBE-D3(BJ)": 30.6, "ωB97M-V in C-PCM": 21.9}, "energy_without_thermal_terms_by_ωB97M-V_kJ_per_mol": -67.6, "centre": "Si2", "centre's_charge": 1.77, "centre's_neighbours": [{"atoms": "Si2–N5", "group": "NH(Si), which leaves", "length_ang": 1.75, "bond_order": 0.72, "charge": -1.18, "hydrogen_bonds_accepted": 0}, {"atoms": "Si2–N1", "group": "NH₂", "length_ang": 1.766, "bond_order": 0.71, "charge": -1.0, "hydrogen_bonds_accepted": 1, "angle_from_the_leaving_atom": 121}, {"atoms": "Si2–N3", "group": "NH₃", "length_ang": 2.066, "bond_order": 0.37, "charge": -0.77, "hydrogen_bonds_accepted": 0, "angle_from_the_leaving_atom": 88}, {"atoms": "Si2–O4", "group": "O", "length_ang": 1.623, "bond_order": 0.84, "charge": -1.02, "hydrogen_bonds_accepted": 3, "angle_from_the_leaving_atom": 119}, {"atoms": "Si2–F7", "group": "F", "length_ang": 1.748, "bond_order": 0.45, "charge": -0.65, "hydrogen_bonds_accepted": 0, "angle_from_the_leaving_atom": 90}]}], "net_reaction": {"about": "That bond's reaction with the neutral reagent, between separate molecules in the continuum with no explicit water, each at 1 mol/L but for water, which is pure. Against eight measured equilibria, ωB97M-V's net reactions are 28 kJ/mol (109%) too favourable for the four in which HF replaces a borate's OH, and 6 (47%) off on average for the rest. Against the NBS tables (Wagman et al., J. Phys. Chem. Ref. Data 11, Suppl. 2, 1982), ωB97M-V in SMD hydrates a lone HF 14 kJ/mol (43%) too weakly, and a water 4 kJ/mol (16%) too strongly, which by itself makes the side with HF too high.", "smiles": "F + N[Si](N)(O)N[SiH3] >> N[SiH3] + N[Si](N)(O)F", "free_energy_at_25_C_kJ_per_mol": {"ωB97M-V": -82.7, "PBE0-D3(BJ)": -78.6, "r²SCAN-D4": -87.0, "LC-ωPBE-D3(BJ)": -78.6, "CCSD(T)": -80.7, "ωB97M-V in C-PCM": -83.0}, "energy_without_thermal_terms_by_ωB97M-V_kJ_per_mol": -74.8}, "other_saddles_or_held_points": {"about": "These are the structures' own B3LYP-D4 energies, with no thermal terms, above the reactants' complex. None is on the paths above.", "list": [{"between": ["the products' complex", "an adduct"], "is_a_saddle": true, "energy_kJ_per_mol": 45.4, "changing_bonds_ang": ["Si–N 2.30"]}, {"between": ["the reactants' complex", "intermediate 3"], "is_a_saddle": true, "energy_kJ_per_mol": 52.5, "changing_bonds_ang": ["Si–F 2.34"]}, {"between": ["intermediate 2", "an adduct"], "is_a_saddle": true, "energy_kJ_per_mol": 55.5, "changing_bonds_ang": ["O–H 1.14", "O–H 1.30"]}, {"between": ["intermediate 3", "an adduct"], "is_a_saddle": true, "energy_kJ_per_mol": 68.7, "changing_bonds_ang": ["N–H 1.26", "O–H 1.27"]}, {"between": ["an adduct", "an adduct"], "is_a_saddle": true, "energy_kJ_per_mol": 74.7, "changing_bonds_ang": ["N–H 1.22", "O–H 1.30"]}, {"between": ["the products' complex", "an adduct"], "is_a_saddle": true, "energy_kJ_per_mol": 76.4, "changing_bonds_ang": ["Si–N 2.33"]}]}, "starts_in_the_search": 8740, "series": ["Si–NHSiH₃, with NH₂ or OH on the centre, in which what changes is the number of OH groups on the centre", "Si(NH₂)₂(OH)–NHSiH₃ with each etchant"], "structures_ang": {"the separate cluster": ["N -0.468 0.579 2.081", "Si -0.015 0.574 0.437", "N 1.290 1.677 0.331", "O -1.118 1.071 -0.710", "N 0.180 -1.072 -0.034", "Si -0.251 -1.839 -1.521", "H -0.494 1.441 2.620", "H -1.112 -0.114 2.453", "H 1.650 1.953 -0.581", "H 2.042 1.643 1.017", "H -1.260 2.024 -0.802", "H 0.674 -1.667 0.631", "H -1.722 -1.955 -1.709", "H 0.326 -3.207 -1.509", "H 0.279 -1.109 -2.703"], "the reactants' complex": ["N 2.265 1.290 0.074", "Si 1.033 0.482 -0.834", "N 1.236 0.131 -2.512", "O 0.921 -0.963 -0.066", "N -0.363 1.501 -0.767", "Si -1.412 2.040 -2.050", "F -1.140 -2.448 -0.443", "O 1.140 -1.626 2.624", "O -2.258 -0.337 0.721", "O -0.524 -3.791 1.788", "O -0.890 0.222 3.119", "O 0.993 2.157 2.458", "O -0.897 -1.881 -3.054", "H 2.613 2.169 -0.311", "H 3.065 0.722 0.360", "H 1.947 -0.562 -2.750", "H 1.307 0.908 -3.169", "H 0.144 -1.569 -0.258", "H -0.377 2.117 0.049", "H -2.315 3.066 -1.476", "H -2.218 0.918 -2.584", "H -0.663 2.639 -3.185", "H 1.212 -1.370 1.678", "H 0.429 -1.025 2.948", "H -1.940 -1.188 0.326", "H -1.727 0.329 0.239", "H 0.077 -3.125 2.188", "H -0.795 -3.362 0.941", "H -1.407 0.007 2.308", "H -0.297 0.964 2.855", "H 0.648 3.037 2.243", "H 1.470 1.862 1.635", "H -0.230 -1.164 -2.981", "H -1.048 -2.150 -2.117"], "saddle 1": ["N 1.270 -0.704 -0.173", "Si -0.388 -0.177 -0.436", "N -0.728 1.458 0.088", "O -0.306 0.076 -2.112", "N -1.658 -1.354 -0.509", "Si -2.458 -1.941 -1.914", "F -0.530 -0.536 1.682", "O 1.211 0.975 3.093", "O 1.515 2.865 0.991", "O -0.129 -3.096 2.299", "O 1.662 1.917 -2.928", "O 3.085 1.272 -0.682", "O -2.957 -0.047 2.660", "H 1.576 -1.366 -0.887", "H 1.464 -1.115 0.739", "H -1.183 2.024 -0.628", "H -1.246 1.555 0.959", "H 0.366 0.717 -2.426", "H -1.971 -1.746 0.375", "H -1.557 -2.633 -2.875", "H -3.175 -0.887 -2.681", "H -3.473 -2.931 -1.460", "H 0.573 0.400 2.614", "H 1.400 1.688 2.445", "H 0.711 2.404 0.614", "H 2.248 2.462 0.482", "H -0.274 -2.148 2.067", "H -0.291 -3.571 1.471", "H 2.114 1.636 -3.738", "H 2.455 0.511 -0.451", "H -2.058 -0.230 2.295", "H 3.979 0.900 -0.667", "H 2.301 1.726 -2.198", "H -3.544 -0.105 1.891"], "intermediate 1": ["N 0.968 0.906 1.631", "Si -0.309 0.175 0.663", "N -1.594 1.184 -0.009", "O 0.696 0.355 -0.801", "N -0.453 -1.576 0.471", "Si -1.597 -2.567 1.302", "F -1.279 0.004 2.141", "O 1.309 2.985 -1.310", "O -3.023 -0.333 -1.796", "O -0.615 -0.813 -3.021", "O 2.269 -2.427 1.266", "O 0.706 3.651 1.399", "O 3.187 -0.636 -0.709", "H 1.919 0.803 1.280", "H 0.955 0.680 2.624", "H -1.292 1.909 -0.659", "H -2.240 1.592 0.665", "H 0.276 -0.006 -1.610", "H -0.155 -1.942 -0.432", "H -1.265 -2.765 2.736", "H -1.559 -3.910 0.655", "H -3.007 -2.097 1.224", "H 1.105 2.026 -1.174", "H 1.138 3.372 -0.426", "H -2.554 0.200 -1.077", "H -3.381 -1.112 -1.344", "H -1.532 -0.691 -2.668", "H -0.588 -0.290 -3.836", "H 1.324 -2.188 1.134", "H 2.721 -1.867 0.597", "H 1.443 4.044 1.890", "H 0.795 2.659 1.548", "H 3.366 -1.058 -1.563", "H 2.262 -0.267 -0.791"], "saddle 2": ["N 2.196 -2.071 0.366", "Si 0.514 -1.822 0.037", "N -0.140 -1.215 -1.484", "O -0.660 -2.193 1.219", "N 0.598 -0.048 0.745", "Si 1.266 0.254 2.343", "F 0.382 -3.466 -0.557", "O 1.417 1.346 -3.531", "O -2.277 -0.407 2.587", "O 1.637 1.568 -0.876", "O -2.455 1.540 0.563", "O -2.790 -0.513 -1.272", "O -0.395 3.191 -0.315", "H 2.851 -1.300 0.456", "H 2.661 -2.906 0.025", "H 0.210 -0.310 -1.794", "H -0.080 -1.866 -2.266", "H -0.993 -3.098 1.141", "H 1.509 1.427 -2.539", "H 0.996 -0.829 3.315", "H 0.699 1.521 2.869", "H 2.735 0.416 2.211", "H 0.461 1.361 -3.689", "H -3.254 -1.216 -0.793", "H -2.329 0.337 1.949", "H 1.186 0.734 -0.069", "H -0.356 0.329 0.721", "H 2.507 1.856 -0.564", "H -1.724 2.117 0.239", "H -2.590 0.862 -0.141", "H -1.834 -0.831 -1.337", "H -1.723 -1.076 2.123", "H -0.631 3.668 -1.124", "H 0.407 2.639 -0.559"], "intermediate 2": ["N 1.688 -1.612 0.967", "Si 1.064 -0.105 0.331", "N 2.061 1.301 0.046", "O -0.473 -0.116 -0.283", "N 1.594 -0.766 -1.583", "Si 0.532 -2.021 -2.305", "F 0.627 0.438 1.884", "O -1.563 3.143 1.344", "O -2.429 0.712 1.118", "O -0.503 -3.236 1.605", "O 0.322 3.459 -0.658", "O -2.367 -1.412 2.733", "O -0.918 1.622 -2.394", "H 2.361 -2.151 0.426", "H 2.022 -1.555 1.929", "H 2.436 1.737 0.888", "H 2.794 1.268 -0.660", "H -1.256 0.210 0.317", "H 1.562 0.069 -2.181", "H -0.606 -1.355 -2.962", "H 0.098 -2.963 -1.258", "H 1.331 -2.752 -3.318", "H -1.952 2.199 1.252", "H -2.324 3.740 1.295", "H -3.214 0.681 0.552", "H 2.578 -1.058 -1.592", "H 0.277 -2.683 1.315", "H -0.868 -3.594 0.783", "H 0.956 2.729 -0.434", "H -0.364 3.401 0.052", "H -2.405 -0.616 2.122", "H -1.723 -2.025 2.319", "H -0.525 2.395 -1.932", "H -0.814 0.915 -1.716"], "saddle 3": ["N 1.856 -1.911 0.541", "Si 1.223 -0.630 -0.434", "N 2.037 0.919 -0.593", "O -0.304 -0.701 -1.032", "N 0.421 0.166 1.414", "Si 1.455 0.410 2.839", "F 1.963 -1.235 -1.855", "O -1.705 2.432 0.475", "O -2.405 -0.053 -0.019", "O -0.679 0.866 -3.241", "O 0.226 2.897 -1.477", "O -1.996 -1.612 2.074", "O -1.011 -2.991 -2.231", "H 2.266 -2.708 0.062", "H 1.420 -2.206 1.410", "H 2.363 1.390 0.248", "H 2.805 0.914 -1.264", "H -1.314 -0.382 -0.530", "H -0.047 1.040 1.147", "H 2.733 1.015 2.405", "H 1.680 -0.908 3.468", "H 0.787 1.318 3.803", "H -2.085 1.523 0.265", "H -2.465 3.010 0.633", "H -3.098 -0.227 -0.672", "H -0.349 -0.474 1.666", "H -0.543 0.210 -2.512", "H -0.423 1.703 -2.796", "H 0.887 2.211 -1.183", "H -0.495 2.820 -0.811", "H -2.269 -1.085 1.266", "H -1.780 -2.493 1.736", "H -0.713 -2.141 -1.801", "H -0.438 -3.087 -3.005"], "the products' complex": ["N 2.427 -0.325 -1.174", "Si 1.727 0.586 0.158", "N 0.062 0.758 -0.985", "O 0.882 -0.117 1.347", "N -3.352 -0.687 0.047", "Si -4.146 0.434 -1.012", "F 3.266 0.588 0.968", "O -1.511 0.703 1.976", "O 0.305 -2.630 0.991", "O 1.754 2.277 0.053", "O -1.203 -2.013 -1.267", "O 3.370 1.556 -3.027", "O 1.923 -0.312 3.738", "H 3.257 -0.867 -0.941", "H 1.806 -0.902 -1.740", "H 0.233 1.203 -1.890", "H -0.376 -0.157 -1.167", "H 1.564 -0.222 2.795", "H -0.576 0.387 1.744", "H -4.809 -0.332 -2.096", "H -3.111 1.328 -1.585", "H -5.181 1.291 -0.364", "H -1.598 0.559 2.929", "H -0.641 1.327 -0.508", "H 0.567 -1.660 1.138", "H -2.774 -0.266 0.789", "H -3.940 -1.415 0.456", "H 2.532 2.656 0.485", "H -0.655 -2.318 -0.507", "H -1.996 -1.599 -0.840", "H 3.170 2.419 -2.635", "H 1.137 -3.093 0.814", "H 3.033 0.895 -2.355", "H 2.853 -0.053 3.668"], "intermediate 3": ["N 0.892 -2.067 0.122", "Si 0.956 -0.369 0.605", "N 1.095 0.058 -1.412", "O -0.420 0.487 0.696", "N 2.485 0.453 0.833", "Si 3.293 0.652 2.338", "F 0.979 -0.849 2.286", "O -0.681 1.958 2.858", "O -2.867 -0.408 0.464", "O -1.340 -1.160 -2.869", "O -2.992 0.961 -2.096", "O -0.997 2.448 -0.873", "O -1.716 -2.678 -0.647", "H -0.784 -2.502 -0.320", "H 1.167 -2.723 0.851", "H 0.298 -0.329 -1.935", "H 1.080 1.068 -1.570", "H 1.360 -2.336 -0.743", "H 1.944 -0.297 -1.861", "H 2.488 1.358 3.374", "H 4.499 1.489 2.081", "H 3.768 -0.618 2.950", "H -0.557 1.368 2.046", "H 0.178 1.942 3.303", "H 2.913 0.932 0.045", "H -1.917 -0.089 0.603", "H -1.507 -1.813 -2.138", "H -1.424 -1.658 -3.695", "H -0.741 1.691 -0.235", "H -2.455 0.227 -2.470", "H -1.312 3.165 -0.305", "H -2.320 1.571 -1.707", "H -3.123 0.039 -0.368", "H -2.244 -1.969 -0.208"]}, "run_times": ["search by a learned potential (OrbMol-v2) plus a model of solvation (34 atoms): 891 s on 32 vCPUs (Intel Xeon).", "convergence of saddles, with the descents to their ends, by B3LYP-D4 in C-PCM water, in PySCF, 9 runs (34 atoms): 556 to 1,415 s each on 16 vCPUs (AMD EPYC, Intel Xeon).", "relaxation of the lowest candidates by B3LYP-D4 in C-PCM water, in PySCF, 5 runs (34 atoms): 420 to 622 s each on 16 vCPUs (AMD EPYC).", "vibrations by B3LYP-D4 in C-PCM water, in PySCF, 8 runs (34 atoms): 895 to 1,156 s each on 32 vCPUs (AMD EPYC, Intel Xeon).", "def2-TZVPD single points in PySCF, in four functionals in SMD water, and in ωB97M-V also in C-PCM and a vacuum, 12 runs (34 atoms): 743 to 1,144 s each on 8 vCPUs (AMD EPYC, Intel Xeon).", "search by a learned potential (OrbMol-v2) plus a model of solvation, 2 runs (15 to 19 atoms): 139 to 645 s each on 16 vCPUs (AMD EPYC).", "relaxation of the lowest candidates by B3LYP-D4 in C-PCM water, in PySCF, 5 runs (2 to 19 atoms): 12 to 289 s each on 4 vCPUs (AMD EPYC).", "vibrations by B3LYP-D4 in C-PCM water, in PySCF, 2 runs (15 to 19 atoms): 123 to 385 s each on 16 vCPUs (AMD EPYC).", "search by a learned potential (OrbMol-v2) plus a model of solvation, 3 runs (2 to 10 atoms): 11 to 41 s each on 4 vCPUs (AMD EPYC).", "vibrations by B3LYP-D4 in C-PCM water, in PySCF, 3 runs (2 to 10 atoms): 7 to 106 s each on 4 vCPUs (AMD EPYC).", "def2-TZVPD single points in PySCF, in four functionals in SMD water, and in ωB97M-V also in C-PCM and a vacuum, 5 runs (2 to 19 atoms): 11 to 246 s each on 4 vCPUs (AMD EPYC)."]}